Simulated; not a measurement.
{"series": "the step X–H + NH₃ → X–NH₂ + H₂ (X is the site's own atom), at the dangling bonds in a stack of SiO₂ on strained Si₀.₇₅Ge₀.₂₅(110)", "what_changes": "the site", "about": "These values are gathered from the members' own records, and the series may have further members that aren't given here. A pair of members is compared in the methods that have both. The methods disagree on it if two put it in opposite orders, each by more than any stated margin, and it's otherwise too close to tell if one is within that margin. Signs are counted likewise. A percentage is null where the mean size is within the margin. Agreement between methods doesn't show that they're right.", "quantities": [{"quantity": "the barrier from the start, in eV", "methods_and_checks": ["Plane-wave PAW DFT, with waves that fade out about a cutoff of 510 eV and end at 561, the one k-point (¼, ¼, ¼) and 0.01 eV of Gaussian smearing. A learned potential proposed each route, and r²SCAN and HSE06 each relaxed its ends and its elastic band, unless a member's note says otherwise. The other hybrids are single points on HSE06's path, and the other functionals on r²SCAN's. Each member has its own lowest route, so the partner atoms can differ, as well as what the series changes. A route has a start and an end. Each is this route's own local minimum, with the reactants or the products side by side, and their lowest form can lie well under it. Against 10 measured activation energies of H₂'s reaction with dangling bonds and of the H's loss, with zero-point terms, HSE06 was 0.35 eV off on average (16% of their size). That missed our marks, but beat predicting no change between like cases. The others' mean misses were: HISS 0.36 eV (17%), r²SCAN 0.39 eV (18%). At the Si and Ge of a channel, its barriers counted from H₂ in the gas were on average 0.33 eV too low (21%), and its energies to free an H atom 0.48 eV too high (18%). Some of the measured barriers count from H₂ dissolved in the oxide, which could move that first error by 0.1 eV (6%) either way. Those are all in Si, SiGe, SiC or SiO₂, and no other material's, passivant's or step's energy was checked."], "members": [{"member": "a dangling bond on Si, backed by three O, at H127, 4.3 Å into the amorphous SiO₂ from interface 2, strained Si₀.₇₅Ge₀.₂₅(110) under SiO₂", "note": "In HSE06 and r²SCAN the program warned that an end may lie above its minimum, which would make the barrier from it too low. In HSE06 and r²SCAN an atom over 5 Å away moves by over 0.4 Å between the ends, so the energies may include a change in the stack itself. In HSE06 the path passes a well of at least 0.49 eV, so it is more than one step, and only one of its tops was climbed. In HSE06 the path dips at least 0.18 eV under its start on that side of the top, so the barrier from that dip is higher. In HSE06 the path dips at least 0.43 eV under its end on that side of the top, so the barrier from that dip is higher. In r²SCAN the path passes a well of at least 0.41 eV, so it is more than one step, and only one of its tops was climbed. In r²SCAN the path dips at least 0.24 eV under its start on that side of the top, so the barrier from that dip is higher. In r²SCAN the path dips at least 0.35 eV under its end on that side of the top, so the barrier from that dip is higher. In r²SCAN another route's start, with the reactants placed otherwise, lies 0.36 eV under this one's, so the barrier from there is that much higher.", "HSE06": 0.97, "HISS": 1.15, "r²SCAN": 0.96, "r²SCAN+rVV10": 0.95, "RPBE": 0.81}, {"member": "a dangling bond on Si, backed by two O and one Si, at H123, 1.4 Å into the amorphous SiO₂ from interface 1, strained Si₀.₇₅Ge₀.₂₅(110) under SiO₂", "note": "In HSE06 and r²SCAN the program warned that an end may lie above its minimum, which would make the barrier from it too low. In HSE06 the path passes a well of at least 0.62 eV, so it is more than one step, and only one of its tops was climbed. In HSE06 the path dips at least 0.42 eV under its start on that side of the top, so the barrier from that dip is higher. In r²SCAN the path passes a well of at least 0.39 eV, so it is more than one step, and only one of its tops was climbed.", "HSE06": 0.78, "HISS": 0.9, "r²SCAN": 0.86, "r²SCAN+rVV10": 0.86, "RPBE": 0.88}], "agreement": {"margin": 0.05, "all methods": {"on_each_member's_sign": {"agree": 2, "disagree": 0}, "on_each_pair's_order": {"agree": 0, "disagree": 1}}, "HISS against HSE06": {"on_each_member's_sign": {"agree": 2, "disagree": 0}, "on_each_pair's_order": {"agree": 1, "disagree": 0}, "mean_difference": 0.15, "mean_absolute_difference_as_percent_of_the_mean_size": 17.1, "mean_absolute_difference_in_changes_between_members_as_percent_of_their_mean_size": 31.6}, "r²SCAN against HSE06": {"on_each_member's_sign": {"agree": 2, "disagree": 0}, "on_each_pair's_order": {"agree": 1, "disagree": 0}, "mean_difference": 0.035, "mean_absolute_difference_as_percent_of_the_mean_size": 5.1, "mean_absolute_difference_in_changes_between_members_as_percent_of_their_mean_size": 47.4}, "r²SCAN+rVV10 against HSE06": {"on_each_member's_sign": {"agree": 2, "disagree": 0}, "on_each_pair's_order": {"agree": 1, "disagree": 0}, "mean_difference": 0.03, "mean_absolute_difference_as_percent_of_the_mean_size": 5.7, "mean_absolute_difference_in_changes_between_members_as_percent_of_their_mean_size": 52.6}, "RPBE against HSE06": {"on_each_member's_sign": {"agree": 2, "disagree": 0}, "on_each_pair's_order": {"agree": 0, "disagree": 1}, "mean_difference": -0.03, "mean_absolute_difference_as_percent_of_the_mean_size": 14.9, "mean_absolute_difference_in_changes_between_members_as_percent_of_their_mean_size": 136.8}}}, {"quantity": "the reverse barrier, in eV", "methods_and_checks": ["Plane-wave PAW DFT, with waves that fade out about a cutoff of 510 eV and end at 561, the one k-point (¼, ¼, ¼) and 0.01 eV of Gaussian smearing. A learned potential proposed each route, and r²SCAN and HSE06 each relaxed its ends and its elastic band, unless a member's note says otherwise. The other hybrids are single points on HSE06's path, and the other functionals on r²SCAN's. Each member has its own lowest route, so the partner atoms can differ, as well as what the series changes. A route has a start and an end. Each is this route's own local minimum, with the reactants or the products side by side, and their lowest form can lie well under it. Against 10 measured activation energies of H₂'s reaction with dangling bonds and of the H's loss, with zero-point terms, HSE06 was 0.35 eV off on average (16% of their size). That missed our marks, but beat predicting no change between like cases. The others' mean misses were: HISS 0.36 eV (17%), r²SCAN 0.39 eV (18%). At the Si and Ge of a channel, its barriers counted from H₂ in the gas were on average 0.33 eV too low (21%), and its energies to free an H atom 0.48 eV too high (18%). Some of the measured barriers count from H₂ dissolved in the oxide, which could move that first error by 0.1 eV (6%) either way. Those are all in Si, SiGe, SiC or SiO₂, and no other material's, passivant's or step's energy was checked."], "members": [{"member": "a dangling bond on Si, backed by three O, at H127, 4.3 Å into the amorphous SiO₂ from interface 2, strained Si₀.₇₅Ge₀.₂₅(110) under SiO₂", "note": "In HSE06 and r²SCAN the program warned that an end may lie above its minimum, which would make the barrier from it too low. In HSE06 and r²SCAN an atom over 5 Å away moves by over 0.4 Å between the ends, so the energies may include a change in the stack itself. In HSE06 the path passes a well of at least 0.49 eV, so it is more than one step, and only one of its tops was climbed. In HSE06 the path dips at least 0.18 eV under its start on that side of the top, so the barrier from that dip is higher. In HSE06 the path dips at least 0.43 eV under its end on that side of the top, so the barrier from that dip is higher. In r²SCAN the path passes a well of at least 0.41 eV, so it is more than one step, and only one of its tops was climbed. In r²SCAN the path dips at least 0.24 eV under its start on that side of the top, so the barrier from that dip is higher. In r²SCAN the path dips at least 0.35 eV under its end on that side of the top, so the barrier from that dip is higher. In r²SCAN another route's start, with the reactants placed otherwise, lies 0.36 eV under this one's, so the barrier from there is that much higher.", "HSE06": 1.55, "HISS": 1.76, "r²SCAN": 1.55, "r²SCAN+rVV10": 1.54, "RPBE": 1.35}, {"member": "a dangling bond on Si, backed by two O and one Si, at H123, 1.4 Å into the amorphous SiO₂ from interface 1, strained Si₀.₇₅Ge₀.₂₅(110) under SiO₂", "note": "In HSE06 and r²SCAN the program warned that an end may lie above its minimum, which would make the barrier from it too low. In HSE06 the path passes a well of at least 0.62 eV, so it is more than one step, and only one of its tops was climbed. In HSE06 the path dips at least 0.42 eV under its start on that side of the top, so the barrier from that dip is higher. In r²SCAN the path passes a well of at least 0.39 eV, so it is more than one step, and only one of its tops was climbed.", "HSE06": 0.79, "HISS": 0.91, "r²SCAN": 0.89, "r²SCAN+rVV10": 0.89, "RPBE": 0.88}], "agreement": {"margin": 0.05, "all methods": {"on_each_member's_sign": {"agree": 2, "disagree": 0}, "on_each_pair's_order": {"agree": 1, "disagree": 0}}, "HISS against HSE06": {"on_each_member's_sign": {"agree": 2, "disagree": 0}, "on_each_pair's_order": {"agree": 1, "disagree": 0}, "mean_difference": 0.165, "mean_absolute_difference_as_percent_of_the_mean_size": 14.1, "mean_absolute_difference_in_changes_between_members_as_percent_of_their_mean_size": 11.8}, "r²SCAN against HSE06": {"on_each_member's_sign": {"agree": 2, "disagree": 0}, "on_each_pair's_order": {"agree": 1, "disagree": 0}, "mean_difference": 0.05, "mean_absolute_difference_as_percent_of_the_mean_size": 4.3, "mean_absolute_difference_in_changes_between_members_as_percent_of_their_mean_size": 13.2}, "r²SCAN+rVV10 against HSE06": {"on_each_member's_sign": {"agree": 2, "disagree": 0}, "on_each_pair's_order": {"agree": 1, "disagree": 0}, "mean_difference": 0.045, "mean_absolute_difference_as_percent_of_the_mean_size": 4.7, "mean_absolute_difference_in_changes_between_members_as_percent_of_their_mean_size": 14.5}, "RPBE against HSE06": {"on_each_member's_sign": {"agree": 2, "disagree": 0}, "on_each_pair's_order": {"agree": 1, "disagree": 0}, "mean_difference": -0.055, "mean_absolute_difference_as_percent_of_the_mean_size": 12.4, "mean_absolute_difference_in_changes_between_members_as_percent_of_their_mean_size": 38.2}}}, {"quantity": "the reaction energy, in eV", "methods_and_checks": ["Plane-wave PAW DFT, with waves that fade out about a cutoff of 510 eV and end at 561, the one k-point (¼, ¼, ¼) and 0.01 eV of Gaussian smearing. A learned potential proposed each route, and r²SCAN and HSE06 each relaxed its ends and its elastic band, unless a member's note says otherwise. The other hybrids are single points on HSE06's path, and the other functionals on r²SCAN's. Each member has its own lowest route, so the partner atoms can differ, as well as what the series changes. A route has a start and an end. Each is this route's own local minimum, with the reactants or the products side by side, and their lowest form can lie well under it. Against 10 measured activation energies of H₂'s reaction with dangling bonds and of the H's loss, with zero-point terms, HSE06 was 0.35 eV off on average (16% of their size). That missed our marks, but beat predicting no change between like cases. The others' mean misses were: HISS 0.36 eV (17%), r²SCAN 0.39 eV (18%). At the Si and Ge of a channel, its barriers counted from H₂ in the gas were on average 0.33 eV too low (21%), and its energies to free an H atom 0.48 eV too high (18%). Some of the measured barriers count from H₂ dissolved in the oxide, which could move that first error by 0.1 eV (6%) either way. Those are all in Si, SiGe, SiC or SiO₂, and no other material's, passivant's or step's energy was checked."], "members": [{"member": "a dangling bond on Si, backed by three O, at H127, 4.3 Å into the amorphous SiO₂ from interface 2, strained Si₀.₇₅Ge₀.₂₅(110) under SiO₂", "note": "In HSE06 and r²SCAN the program warned that an end may lie above its minimum, which would make the barrier from it too low. In HSE06 and r²SCAN an atom over 5 Å away moves by over 0.4 Å between the ends, so the energies may include a change in the stack itself. In HSE06 the path passes a well of at least 0.49 eV, so it is more than one step, and only one of its tops was climbed. In HSE06 the path dips at least 0.18 eV under its start on that side of the top, so the barrier from that dip is higher. In HSE06 the path dips at least 0.43 eV under its end on that side of the top, so the barrier from that dip is higher. In r²SCAN the path passes a well of at least 0.41 eV, so it is more than one step, and only one of its tops was climbed. In r²SCAN the path dips at least 0.24 eV under its start on that side of the top, so the barrier from that dip is higher. In r²SCAN the path dips at least 0.35 eV under its end on that side of the top, so the barrier from that dip is higher. In r²SCAN another route's start, with the reactants placed otherwise, lies 0.36 eV under this one's, so the barrier from there is that much higher.", "HSE06": -0.58, "HISS": -0.61, "r²SCAN": -0.59, "r²SCAN+rVV10": -0.58, "RPBE": -0.54}, {"member": "a dangling bond on Si, backed by two O and one Si, at H123, 1.4 Å into the amorphous SiO₂ from interface 1, strained Si₀.₇₅Ge₀.₂₅(110) under SiO₂", "note": "In HSE06 and r²SCAN the program warned that an end may lie above its minimum, which would make the barrier from it too low. In HSE06 the path passes a well of at least 0.62 eV, so it is more than one step, and only one of its tops was climbed. In HSE06 the path dips at least 0.42 eV under its start on that side of the top, so the barrier from that dip is higher. In r²SCAN the path passes a well of at least 0.39 eV, so it is more than one step, and only one of its tops was climbed.", "HSE06": -0.01, "HISS": -0.01, "r²SCAN": -0.03, "r²SCAN+rVV10": -0.03, "RPBE": 0.0}], "agreement": {"margin": 0.05, "all methods": {"on_each_member's_sign": {"agree": 1, "disagree": 0, "too_close_to_tell": 1}, "on_each_pair's_order": {"agree": 1, "disagree": 0}}, "HISS against HSE06": {"on_each_member's_sign": {"agree": 1, "disagree": 0, "too_close_to_tell": 1}, "on_each_pair's_order": {"agree": 1, "disagree": 0}, "mean_difference": -0.015, "mean_absolute_difference_as_percent_of_the_mean_size": 5.1, "mean_absolute_difference_in_changes_between_members_as_percent_of_their_mean_size": 5.3}, "r²SCAN against HSE06": {"on_each_member's_sign": {"agree": 1, "disagree": 0, "too_close_to_tell": 1}, "on_each_pair's_order": {"agree": 1, "disagree": 0}, "mean_difference": -0.015, "mean_absolute_difference_as_percent_of_the_mean_size": 5.1, "mean_absolute_difference_in_changes_between_members_as_percent_of_their_mean_size": 1.8}, "r²SCAN+rVV10 against HSE06": {"on_each_member's_sign": {"agree": 1, "disagree": 0, "too_close_to_tell": 1}, "on_each_pair's_order": {"agree": 1, "disagree": 0}, "mean_difference": -0.01, "mean_absolute_difference_as_percent_of_the_mean_size": 3.4, "mean_absolute_difference_in_changes_between_members_as_percent_of_their_mean_size": 3.5}, "RPBE against HSE06": {"on_each_member's_sign": {"agree": 1, "disagree": 0, "too_close_to_tell": 1}, "on_each_pair's_order": {"agree": 1, "disagree": 0}, "mean_difference": 0.025, "mean_absolute_difference_as_percent_of_the_mean_size": 8.5, "mean_absolute_difference_in_changes_between_members_as_percent_of_their_mean_size": 5.3}}}, {"quantity": "the top's height over the separated reactants, with the site neutral, any molecule in the gas and any carrier at the band edge of Si₀.₇₅Ge₀.₂₅, in eV", "methods_and_checks": ["Plane-wave PAW DFT, with waves that fade out about a cutoff of 510 eV and end at 561, the one k-point (¼, ¼, ¼) and 0.01 eV of Gaussian smearing. A learned potential proposed each route, and r²SCAN and HSE06 each relaxed its ends and its elastic band, unless a member's note says otherwise. The other hybrids are single points on HSE06's path, and the other functionals on r²SCAN's. Each member has its own lowest route, so the partner atoms can differ, as well as what the series changes. A route has a start and an end. Each is this route's own local minimum, with the reactants or the products side by side, and their lowest form can lie well under it. Against 10 measured activation energies of H₂'s reaction with dangling bonds and of the H's loss, with zero-point terms, HSE06 was 0.35 eV off on average (16% of their size). That missed our marks, but beat predicting no change between like cases. The others' mean misses were: HISS 0.36 eV (17%), r²SCAN 0.39 eV (18%). At the Si and Ge of a channel, its barriers counted from H₂ in the gas were on average 0.33 eV too low (21%), and its energies to free an H atom 0.48 eV too high (18%). Some of the measured barriers count from H₂ dissolved in the oxide, which could move that first error by 0.1 eV (6%) either way. Those are all in Si, SiGe, SiC or SiO₂, and no other material's, passivant's or step's energy was checked."], "members": [{"member": "a dangling bond on Si, backed by three O, at H127, 4.3 Å into the amorphous SiO₂ from interface 2, strained Si₀.₇₅Ge₀.₂₅(110) under SiO₂", "note": "In HSE06 and r²SCAN the program warned that an end may lie above its minimum, which would make the barrier from it too low. In HSE06 and r²SCAN an atom over 5 Å away moves by over 0.4 Å between the ends, so the energies may include a change in the stack itself. In HSE06 the path passes a well of at least 0.49 eV, so it is more than one step, and only one of its tops was climbed. In HSE06 the path dips at least 0.18 eV under its start on that side of the top, so the barrier from that dip is higher. In HSE06 the path dips at least 0.43 eV under its end on that side of the top, so the barrier from that dip is higher. In r²SCAN the path passes a well of at least 0.41 eV, so it is more than one step, and only one of its tops was climbed. In r²SCAN the path dips at least 0.24 eV under its start on that side of the top, so the barrier from that dip is higher. In r²SCAN the path dips at least 0.35 eV under its end on that side of the top, so the barrier from that dip is higher. In r²SCAN another route's start, with the reactants placed otherwise, lies 0.36 eV under this one's, so the barrier from there is that much higher.", "HSE06": 1.81, "HISS": 1.88, "r²SCAN": 1.52, "r²SCAN+rVV10": 1.26, "RPBE": 2.27}, {"member": "a dangling bond on Si, backed by two O and one Si, at H123, 1.4 Å into the amorphous SiO₂ from interface 1, strained Si₀.₇₅Ge₀.₂₅(110) under SiO₂", "note": "In HSE06 and r²SCAN the program warned that an end may lie above its minimum, which would make the barrier from it too low. In HSE06 the path passes a well of at least 0.62 eV, so it is more than one step, and only one of its tops was climbed. In HSE06 the path dips at least 0.42 eV under its start on that side of the top, so the barrier from that dip is higher. In r²SCAN the path passes a well of at least 0.39 eV, so it is more than one step, and only one of its tops was climbed.", "HSE06": 1.27, "HISS": 1.29, "r²SCAN": 1.09, "r²SCAN+rVV10": 0.83, "RPBE": 1.93}], "agreement": {"margin": 0.05, "all methods": {"on_each_member's_sign": {"agree": 2, "disagree": 0}, "on_each_pair's_order": {"agree": 1, "disagree": 0}}, "HISS against HSE06": {"on_each_member's_sign": {"agree": 2, "disagree": 0}, "on_each_pair's_order": {"agree": 1, "disagree": 0}, "mean_difference": 0.045, "mean_absolute_difference_as_percent_of_the_mean_size": 2.9, "mean_absolute_difference_in_changes_between_members_as_percent_of_their_mean_size": 9.3}, "r²SCAN against HSE06": {"on_each_member's_sign": {"agree": 2, "disagree": 0}, "on_each_pair's_order": {"agree": 1, "disagree": 0}, "mean_difference": -0.235, "mean_absolute_difference_as_percent_of_the_mean_size": 15.3, "mean_absolute_difference_in_changes_between_members_as_percent_of_their_mean_size": 20.4}, "r²SCAN+rVV10 against HSE06": {"on_each_member's_sign": {"agree": 2, "disagree": 0}, "on_each_pair's_order": {"agree": 1, "disagree": 0}, "mean_difference": -0.495, "mean_absolute_difference_as_percent_of_the_mean_size": 32.1, "mean_absolute_difference_in_changes_between_members_as_percent_of_their_mean_size": 20.4}, "RPBE against HSE06": {"on_each_member's_sign": {"agree": 2, "disagree": 0}, "on_each_pair's_order": {"agree": 1, "disagree": 0}, "mean_difference": 0.56, "mean_absolute_difference_as_percent_of_the_mean_size": 36.4, "mean_absolute_difference_in_changes_between_members_as_percent_of_their_mean_size": 37.0}}}]}